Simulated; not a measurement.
{"series": "added HX (8.9 per nm², or 2 for each (1×1) cell of the unreconstructed face), on bare GaAs(110)", "what_changes": "the halogen X", "about": "These values are gathered from the members' own records, and the series may have further members that aren't given here. A pair of members is compared in the methods that have both. The methods disagree on it if two put it in opposite orders, each by more than any stated margin, and it's otherwise too close to tell if one is within that margin. Signs are counted likewise. A percentage is null where the mean size is within the margin. Agreement between methods doesn't show that they're right.", "quantities": [{"quantity": "the mean energy of HX(g) → HX(surface, split or whole), in eV", "methods_and_checks": ["r²SCAN+rVV10, on the lowest structures that a search on learned potentials and DFT's relaxations found. A mean or a change counts from the starting surface. RPBE, rev-vdW-DF2 and HSE06 are single points on the r²SCAN+rVV10 structures and lattice, and of those only rev-vdW-DF2 has dispersion. The cell keeps the untreated lattice, so a modified layer can be strained. Energies have no zero-point, thermal or spin–orbit terms, and none is a barrier. Against measurements, r²SCAN+rVV10 overbound atoms on metals by a mean 12% of their bonds (28% for halogens), where RPBE erred by 5%, and its shifts of levels were off by 38%. Both missed our marks. No binding energy was checked on a semiconductor."], "members": [{"member": "F", "note": "The added atoms lie on the surface, and break none of its back bonds. Still whole: 8 of the 12 HF.", "r²SCAN+rVV10": -0.83, "RPBE": -0.42, "rev-vdW-DF2": -0.69, "HSE06": -0.63}, {"member": "Cl", "note": "Back bonds broken in the cell: 11. Added atoms that lie beneath a neighbour: 1. Atoms other than H, N, O, S and halogens that lie over 1.2 Å from the starting places that they best match: 3 As (up to 6.6 Å; 3 lifted by over 1.5 Å, and at most 3.7) and 3 Ga (up to 5.1 Å; 3 lifted by over 1.5 Å, and at most 4.6). Still whole: 0 of the 12 HCl. New bonds among the surface's own atoms: 4 As–Ga.", "r²SCAN+rVV10": -0.97, "RPBE": -0.49, "rev-vdW-DF2": -0.82, "HSE06": -0.75}, {"member": "Br", "note": "Back bonds broken in the cell: 11. Added atoms that lie beneath a neighbour: 1. Atoms other than H, N, O, S and halogens that lie over 1.2 Å from the starting places that they best match: 3 As (up to 6.6 Å; 3 lifted by over 1.5 Å, and at most 3.8) and 3 Ga (up to 5.3 Å; 3 lifted by over 1.5 Å, and at most 4.7). Still whole: 0 of the 12 HBr. New bonds among the surface's own atoms: 4 As–Ga.", "r²SCAN+rVV10": -1.12, "RPBE": -0.56, "rev-vdW-DF2": -0.96, "HSE06": -0.86}], "agreement": {"margin": 0.03, "all methods": {"on_each_member's_sign": {"agree": 3, "disagree": 0}, "on_each_pair's_order": {"agree": 3, "disagree": 0}}, "RPBE against r²SCAN+rVV10": {"on_each_member's_sign": {"agree": 3, "disagree": 0}, "on_each_pair's_order": {"agree": 3, "disagree": 0}, "mean_difference": 0.483, "mean_absolute_difference_as_percent_of_the_mean_size": 49.7, "mean_absolute_difference_in_changes_between_members_as_percent_of_their_mean_size": 51.7}, "rev-vdW-DF2 against r²SCAN+rVV10": {"on_each_member's_sign": {"agree": 3, "disagree": 0}, "on_each_pair's_order": {"agree": 3, "disagree": 0}, "mean_difference": 0.15, "mean_absolute_difference_as_percent_of_the_mean_size": 15.4, "mean_absolute_difference_in_changes_between_members_as_percent_of_their_mean_size": 6.9}, "HSE06 against r²SCAN+rVV10": {"on_each_member's_sign": {"agree": 3, "disagree": 0}, "on_each_pair's_order": {"agree": 3, "disagree": 0}, "mean_difference": 0.227, "mean_absolute_difference_as_percent_of_the_mean_size": 23.3, "mean_absolute_difference_in_changes_between_members_as_percent_of_their_mean_size": 20.7}}}, {"quantity": "the rise of the vacuum level over the slab's inside, in eV", "methods_and_checks": [{"for": ["F"], "about": "r²SCAN+rVV10, on the lowest structures that a search on learned potentials and DFT's relaxations found. A mean or a change counts from the starting surface. RPBE, rev-vdW-DF2 and HSE06 are single points on the r²SCAN+rVV10 structures and lattice, and of those only rev-vdW-DF2 has dispersion. The cell keeps the untreated lattice, so a modified layer can be strained. Energies have no zero-point, thermal or spin–orbit terms, and none is a barrier. Against measurements, r²SCAN+rVV10 overbound atoms on metals by a mean 12% of their bonds (28% for halogens), where RPBE erred by 5%, and its shifts of levels were off by 38%. Both missed our marks. No binding energy was checked on a semiconductor."}, {"for": ["Cl", "Br"], "about": "r²SCAN+rVV10, on the lowest structures that a search on learned potentials and DFT's relaxations found. A mean or a change counts from the starting surface. RPBE, rev-vdW-DF2 and HSE06 are single points on the r²SCAN+rVV10 structures and lattice, and of those only rev-vdW-DF2 has dispersion. The cell keeps the untreated lattice, so a modified layer can be strained. Energies have no zero-point, thermal or spin–orbit terms, and none is a barrier. Against measurements, r²SCAN+rVV10 overbound atoms on metals by a mean 12% of their bonds (28% for halogens), where RPBE erred by 5%, and its shifts of levels were off by 38%. Both missed our marks. No binding energy was checked on a semiconductor. A rebuilt layer's shift of levels depends on the structure that its search ended in, which all the methods share. In 76 such layers a second search moved it by a mean 22% (0.24 eV) in r²SCAN+rVV10, and by up to 2 eV, with a change of sign. It moved 78 plain overlayers' shifts by a mean 4%, and seven of those by 0.05 to 0.5 eV."}], "members": [{"member": "F", "r²SCAN+rVV10": 1.0, "RPBE": 1.03, "rev-vdW-DF2": 1.05, "HSE06": 1.07}, {"member": "Cl", "r²SCAN+rVV10": 1.11, "RPBE": 1.22, "rev-vdW-DF2": 1.17, "HSE06": 1.2}, {"member": "Br", "r²SCAN+rVV10": 0.99, "RPBE": 1.07, "rev-vdW-DF2": 1.03, "HSE06": 1.08}], "agreement": {"margin": 0.03, "all methods": {"on_each_member's_sign": {"agree": 3, "disagree": 0}, "on_each_pair's_order": {"agree": 2, "disagree": 0, "too_close_to_tell": 1}}, "RPBE against r²SCAN+rVV10": {"on_each_member's_sign": {"agree": 3, "disagree": 0}, "on_each_pair's_order": {"agree": 2, "disagree": 0, "too_close_to_tell": 1}, "mean_difference": 0.0733, "mean_absolute_difference_as_percent_of_the_mean_size": 7.1, "mean_absolute_difference_in_changes_between_members_as_percent_of_their_mean_size": 66.7}, "rev-vdW-DF2 against r²SCAN+rVV10": {"on_each_member's_sign": {"agree": 3, "disagree": 0}, "on_each_pair's_order": {"agree": 2, "disagree": 0, "too_close_to_tell": 1}, "mean_difference": 0.05, "mean_absolute_difference_as_percent_of_the_mean_size": 4.8, "mean_absolute_difference_in_changes_between_members_as_percent_of_their_mean_size": 16.7}, "HSE06 against r²SCAN+rVV10": {"on_each_member's_sign": {"agree": 3, "disagree": 0}, "on_each_pair's_order": {"agree": 2, "disagree": 0, "too_close_to_tell": 1}, "mean_difference": 0.0833, "mean_absolute_difference_as_percent_of_the_mean_size": 8.1, "mean_absolute_difference_in_changes_between_members_as_percent_of_their_mean_size": 16.7}}}, {"quantity": "the energy to take off GaX₃(g), in eV", "methods_and_checks": ["r²SCAN+rVV10. Each value is one local removal from the lowest structure that a search found, with ligands from within 5 Å. What stays behind was only relaxed, so a value is an upper bound, and can jump by several eV between members with the atom that was within reach and how well its hole heals. All the methods share those structures, so their agreement doesn't make such a jump a trend in etching. None has been checked against a measurement. RPBE, rev-vdW-DF2 and HSE06 are single points on the r²SCAN+rVV10 structures and lattice, and of those only rev-vdW-DF2 has dispersion. The cell keeps the untreated lattice, so a modified layer can be strained. Energies have no zero-point, thermal or spin–orbit terms, and none is a barrier."], "members": [{"member": "F", "note": "Bonds cut: 3 As–Ga, 2 F–H and 1 Ga–F. It had 1 of its 3 ligands, and took 2 from other atoms.", "r²SCAN+rVV10": 4.12, "RPBE": 2.61, "rev-vdW-DF2": 3.52, "HSE06": 3.57}, {"member": "Cl", "note": "Bonds cut: 3 Ga–Cl. It had 3 of its 3 ligands, but by the net change it left 1 of those behind, and took 1 from other atoms.", "r²SCAN+rVV10": 1.52, "RPBE": 0.36, "rev-vdW-DF2": 1.37, "HSE06": 0.85}, {"member": "Br", "note": "Bonds cut: 5 Ga–Br. It had 3 of its 3 ligands, but by the net change it left 2 of those behind, and took 2 from other atoms.", "r²SCAN+rVV10": 1.35, "RPBE": 0.15, "rev-vdW-DF2": 1.2, "HSE06": 0.68}], "agreement": {"margin": 0.03, "all methods": {"on_each_member's_sign": {"agree": 3, "disagree": 0}, "on_each_pair's_order": {"agree": 3, "disagree": 0}}, "RPBE against r²SCAN+rVV10": {"on_each_member's_sign": {"agree": 3, "disagree": 0}, "on_each_pair's_order": {"agree": 3, "disagree": 0}, "mean_difference": -1.29, "mean_absolute_difference_as_percent_of_the_mean_size": 55.4, "mean_absolute_difference_in_changes_between_members_as_percent_of_their_mean_size": 12.6}, "rev-vdW-DF2 against r²SCAN+rVV10": {"on_each_member's_sign": {"agree": 3, "disagree": 0}, "on_each_pair's_order": {"agree": 3, "disagree": 0}, "mean_difference": -0.3, "mean_absolute_difference_as_percent_of_the_mean_size": 12.9, "mean_absolute_difference_in_changes_between_members_as_percent_of_their_mean_size": 16.2}, "HSE06 against r²SCAN+rVV10": {"on_each_member's_sign": {"agree": 3, "disagree": 0}, "on_each_pair's_order": {"agree": 3, "disagree": 0}, "mean_difference": -0.63, "mean_absolute_difference_as_percent_of_the_mean_size": 27.0, "mean_absolute_difference_in_changes_between_members_as_percent_of_their_mean_size": 4.3}}}]}